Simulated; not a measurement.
{"material": "amorphous SiO₂/largely crystalline HfO₂ with an oxide layer of 75% P and 25% Dy", "family": "dipole layers between amorphous silica and largely crystalline hafnia", "design": {"dopant": "Dy", "codopant": "P", "share": 75}, "added_cations_1e14_per_cm2": {"Dy": 1.81, "P": 5.44}, "method": "Learned potentials made this structure. NEP89 quenched the two films, and PET-MAD relaxed them, and then, with every mass set to 25 u, melted the middle of the stack at 5000 K, held it at 3200 K for 4.5 ps, cooled it to 1400 K in 9 ps and then to 100 K, and relaxed it. r²SCAN in our DFT code at 500 eV (PAW, Γ point, dipole correction) then relaxed it for up to 12 steps, towards 0.12 eV/Å. Atoms tagged 0 stayed where the potentials put them, and those tagged 2 moved as one body. The undoped stacks' and crystalline oxides' values were calculated beforehand in our DFT code, with the same PAW files. A threshold shift is the vacuum step of a blank, which is the same stack with a layer of HfO₂, less this stack's. The learned potential is poor for open 4f shells, so it melted Y in place of Dy, and only the DFT relaxation tells the two apart. There Dy is trivalent, with its 4f electrons held in the core, so their levels are left out of the gap. In trials with P alone, no chain of bonds joined the silica to the hafnia in 3 of 16 cells. The shift of such a cell is that of two separate faces with the oxide between them, and not of a bonded gate stack.", "check_against_measurements": "This method missed its check: for six elements, differences between mean shifts were 0.32 V off, where 0.25 was allowed and predicting no change gives 0.44. That supports a large change's direction, and not its size. The other quantities are unchecked. Measured with Dy alone, in other stacks: about −0.25 V from a 1 nm cap, of which an unknown share reached the interface (Van Elshocht et al., Journal of Vacuum Science and Technology B 27, 209, 2009). No measured shift was compared for P.", "limits": "There is no silicon channel, gate metal or fixed charge, and the layer was put at the interface by hand. The potentials have no explicit long-range electrostatics. PET-MAD's energies favour large dipoles more than r²SCAN's do, so it probably exaggerates differences between layers. The slab's free faces can set its gap. The melt's height is fixed by an assumed volume for each oxide, which the added thickness mostly repeats.", "note": "This is one small glass. Its step scatters from glass to glass by 0.6 to 1.2 V, depending on the layer, so only the mean of many is a prediction. A state's shares are as our DFT code divides it among the atoms, and another division would give other shares.", "caution": "Some of these results are doubtful; see the notes after them.", "zero_of_the_shifts": "The blank only adds HfO₂ to HfO₂, which should shift nothing, yet its vacuum step lies 0.26 ± 0.05 V from that of the stack with no layer, for an unknown cause. So the zero of these shifts is unsure by about that much, and those from the blank were mostly more negative than the measured ones.", "threshold_shift_of_all_cells_V": {"mean": -0.463, "standard_error": 0.103, "cells": 126, "mean_from_the_stack_with_no_layer": -0.189}, "r2SCAN": {"vacuum_step_hafnia_less_silica_eV": 0.719, "slab_gap_eV": 3.295, "highest_filled_state_shares": {"O": 0.95, "Si": 0.0, "Hf": 0.05, "Dy": 0.0, "P": 0.0}, "lowest_empty_state_shares": {"O": 0.72, "Si": 0.24, "Hf": 0.0, "Dy": 0.04, "P": 0.0}, "threshold_shift_V": -2.009, "largest_force_left_eV_per_angstrom": 0.087, "dopants": {"Dy": {"effective_coordination_number": 4.51, "oxygen_bond_angstrom": 2.219, "share_of_its_oxygens_on_Si": 0.1, "share_of_its_oxygens_on_Hf": 0.5}, "P": {"effective_coordination_number": 3.9, "oxygen_bond_angstrom": 1.538, "share_of_its_oxygens_on_Si": 0.0, "share_of_its_oxygens_on_Hf": 0.78}}, "Si_O_Si_bridges": 48, "oxygens_on_one_Si": 0, "O_O_bonds": 0}, "structure_from_the_learned_potentials": {"cell_angstrom": [10.5, 10.5, 30.0], "elements": "O Si O Si O O O Si Si Si Si O O O O O O O Si O O O O O O O O Si Si O O O Si Si Si Si O O O O O Si O Si Si O O Si O O O Si Si Si O O Si O O O O O O O O O O Si Si O O Si O O O Hf Hf O O O O Hf Hf O O Hf O O O Hf Hf O Hf O O O O O O Hf Hf Hf O Hf Hf O O O O O O O O O Hf Hf Hf O O O O Hf Hf O O O Hf O O Hf O Hf Hf O Hf O O O O Hf O O O O O O O O O O O O O O Dy P P O P O Dy P O P O O O O O P", "tags": "00011100100010000111001100100010110000110000111000011111110011111011111012211122112222122111112111222211121111111112222122222211112121212212222211111111111111111111111111", "positions_angstrom": [[5.39, 8.342, 5.707], [2.246, 3.444, 5.79], [2.34, 6.485, 7.775], [2.39, 8.99, 11.43], [9.036, 5.307, 10.526], [6.222, 9.315, 12.495], [1.194, 2.421, 5.073], [0.856, 8.887, 6.289], [7.704, 4.62, 9.927], [4.861, 2.137, 6.405], [2.404, 6.354, 6.146], [0.125, 1.775, 7.398], [9.767, 9.411, 10.145], [1.341, 10.381, 5.852], [5.27, 7.155, 8.022], [6.27, 3.005, 6.417], [5.158, 4.375, 8.265], [3.086, 3.875, 9.604], [1.758, 1.364, 11.044], [5.633, 6.737, 12.557], [3.773, 2.955, 5.498], [7.704, 4.504, 8.301], [8.782, 10.084, 12.478], [3.826, 5.09, 11.727], [3.962, 6.274, 5.777], [1.108, 8.76, 7.886], [2.351, 8.098, 10.067], [6.443, 4.4, 7.27], [5.823, 9.786, 6.32], [7.312, 9.922, 5.731], [7.397, 10.433, 10.296], [1.628, 7.661, 5.55], [5.445, 5.298, 11.824], [6.382, 2.686, 11.456], [0.986, 2.712, 8.378], [5.941, 8.342, 8.878], [6.418, 5.698, 6.278], [5.719, 9.681, 7.949], [2.729, 0.081, 11.176], [0.896, 8.997, 12.128], [4.353, 1.982, 7.956], [0.433, 1.247, 5.894], [5.031, 0.62, 5.847], [8.786, 10.09, 6.284], [10.165, 9.961, 11.63], [5.254, 8.299, 10.33], [3.622, 8.441, 12.327], [1.553, 7.498, 8.788], [9.752, 8.802, 6.021], [9.444, 0.815, 5.432], [1.853, 4.984, 5.455], [2.636, 4.208, 11.105], [0.057, 5.195, 9.999], [5.185, 8.21, 11.949], [0.29, 0.972, 11.586], [2.469, 2.69, 11.829], [7.274, 10.401, 11.927], [5.158, 2.56, 10.382], [0.121, 3.906, 9.025], [8.699, 10.322, 7.9], [7.571, 8.2, 9.033], [6.367, 5.406, 10.474], [5.955, 3.892, 12.504], [0.31, 6.622, 9.316], [1.616, 1.751, 9.504], [2.088, 3.343, 7.389], [1.206, 4.948, 11.144], [8.394, 9.592, 9.297], [4.436, 3.166, 9.046], [7.671, 3.133, 10.595], [6.679, 1.365, 12.32], [5.295, 6.881, 6.42], [9.689, 1.705, 19.64], [7.761, 0.595, 24.923], [7.432, 9.345, 23.11], [4.6, 6.1, 20.844], [5.93, 0.459, 17.477], [7.825, 0.963, 18.127], [10.201, 0.6, 24.872], [4.904, 9.352, 22.913], [3.385, 3.596, 16.411], [0.95, 2.21, 20.622], [1.07, 4.095, 23.398], [2.51, 4.094, 24.925], [4.951, 7.6, 24.872], [8.906, 5.845, 24.498], [2.829, 5.371, 19.834], [7.76, 4.095, 24.927], [2.183, 2.345, 23.111], [7.24, 7.658, 18.484], [5.275, 9.338, 20.81], [8.359, 5.114, 20.556], [9.707, 4.447, 16.954], [6.095, 0.573, 21.333], [2.51, 0.594, 24.924], [3.666, 10.447, 20.547], [3.314, 6.095, 16.48], [1.112, 0.342, 21.184], [7.433, 2.347, 23.111], [3.655, 5.845, 24.5], [3.656, 9.344, 24.498], [6.32, 4.097, 23.4], [0.898, 7.671, 21.272], [9.686, 6.545, 20.812], [2.151, 9.092, 20.449], [2.182, 9.345, 23.11], [6.117, 7.531, 21.348], [7.957, 5.834, 17.733], [5.567, 4.004, 17.776], [0.929, 4.298, 21.183], [4.18, 10.03, 16.766], [5.473, 4.134, 20.872], [10.078, 2.544, 16.55], [5.494, 4.482, 15.316], [4.772, 2.062, 20.64], [1.069, 0.595, 23.399], [8.906, 2.346, 24.5], [10.201, 4.101, 24.869], [10.155, 2.352, 22.914], [2.625, 8.456, 18.606], [7.761, 7.595, 24.924], [1.07, 7.596, 23.396], [8.906, 9.345, 24.499], [2.51, 7.594, 24.923], [10.154, 9.354, 22.913], [10.154, 5.854, 22.913], [0.155, 1.047, 15.571], [8.431, 3.398, 18.242], [8.613, 7.857, 19.904], [3.859, 7.902, 17.166], [2.183, 5.844, 23.11], [6.969, 4.532, 19.335], [6.32, 7.595, 23.399], [5.926, 9.289, 18.822], [6.319, 0.595, 23.398], [2.874, 2.467, 20.498], [7.433, 5.844, 23.112], [10.201, 7.6, 24.869], [5.066, 1.568, 18.78], [3.655, 2.344, 24.5], [4.905, 2.351, 22.916], [4.95, 4.099, 24.871], [4.951, 0.597, 24.871], [4.904, 5.854, 22.915], [5.297, 2.087, 16.104], [5.778, 6.262, 19.25], [3.65, 7.873, 20.989], [9.353, 10.05, 15.276], [1.114, 1.903, 14.164], [1.821, 0.227, 16.331], [0.37, 5.845, 19.265], [1.148, 3.554, 18.902], [6.911, 10.199, 15.762], [7.283, 2.52, 20.064], [3.063, 2.514, 14.129], [5.064, 3.558, 16.442], [8.337, 2.052, 19.059], [2.572, 4.71, 14.408], [3.063, 10.089, 15.664], [8.358, 8.673, 17.12], [7.077, 6.118, 15.58], [1.425, 4.81, 19.738], [2.857, 8.58, 15.471], [2.539, 4.934, 15.902], [3.498, 0.372, 14.453], [5.78, 7.457, 16.848], [8.81, 4.891, 15.374], [7.867, 8.044, 14.762], [1.151, 4.934, 16.484], [8.095, 9.228, 15.691]]}, "structure_after_r2SCAN": {"cell_angstrom": [10.5, 10.5, 30.0], "elements": "O Si O Si O O O Si Si Si Si O O O O O O O Si O O O O O O O O Si Si O O O Si Si Si Si O O O O O Si O Si Si O O Si O O O Si Si Si O O Si O O O O O O O O O O Si Si O O Si O O O Hf Hf O O O O Hf Hf O O Hf O O O Hf Hf O Hf O O O O O O Hf Hf Hf O Hf Hf O O O O O O O O O Hf Hf Hf O O O O Hf Hf O O O Hf O O Hf O Hf Hf O Hf O O O O Hf O O O O O O O O O O O O O O Dy P P O P O Dy P O P O O O O O P", "tags": "00011100100010000111001100100010110000110000111000011111110011111011111012211122112222122111112111222211121111111112222122222211112121212212222211111111111111111111111111", "positions_angstrom": [[5.39, 8.342, 5.707], [2.246, 3.444, 5.79], [2.34, 6.485, 7.775], [2.4, 8.975, 11.424], [9.04, 5.304, 10.518], [6.226, 9.305, 12.487], [1.194, 2.421, 5.073], [0.856, 8.887, 6.289], [7.707, 4.605, 9.934], [4.861, 2.137, 6.405], [2.404, 6.354, 6.146], [0.125, 1.775, 7.398], [9.775, 9.37, 10.138], [1.341, 10.381, 5.852], [5.27, 7.155, 8.022], [6.27, 3.005, 6.417], [5.158, 4.375, 8.265], [3.112, 3.825, 9.652], [1.738, 1.336, 11.028], [5.613, 6.729, 12.519], [3.773, 2.955, 5.498], [7.704, 4.504, 8.301], [8.797, 10.003, 12.489], [3.843, 4.998, 11.808], [3.962, 6.274, 5.777], [1.108, 8.76, 7.886], [2.368, 8.086, 10.055], [6.443, 4.4, 7.27], [5.823, 9.786, 6.32], [7.312, 9.922, 5.731], [7.421, 10.415, 10.305], [1.628, 7.661, 5.55], [5.469, 5.262, 11.86], [6.43, 2.67, 11.48], [0.986, 2.712, 8.378], [5.941, 8.342, 8.878], [6.418, 5.698, 6.278], [5.719, 9.681, 7.949], [2.724, 0.066, 11.147], [0.91, 8.957, 12.112], [4.353, 1.982, 7.956], [0.433, 1.247, 5.894], [5.031, 0.62, 5.847], [8.786, 10.09, 6.284], [10.171, 9.909, 11.634], [5.256, 8.308, 10.322], [3.63, 8.446, 12.325], [1.553, 7.498, 8.788], [9.752, 8.802, 6.021], [9.444, 0.815, 5.432], [1.853, 4.984, 5.455], [2.643, 4.167, 11.146], [0.064, 5.193, 10.009], [5.191, 8.198, 11.946], [0.277, 0.925, 11.553], [2.353, 2.664, 11.887], [7.301, 10.374, 11.942], [5.199, 2.532, 10.395], [0.121, 3.906, 9.025], [8.699, 10.322, 7.9], [7.572, 8.197, 9.008], [6.36, 5.374, 10.476], [6.044, 3.884, 12.512], [0.316, 6.614, 9.309], [1.621, 1.746, 9.492], [2.088, 3.343, 7.389], [1.231, 4.948, 11.134], [8.403, 9.579, 9.3], [4.47, 3.149, 9.072], [7.698, 3.109, 10.573], [6.752, 1.349, 12.328], [5.295, 6.881, 6.42], [9.387, 1.695, 19.985], [7.347, 0.68, 25.344], [7.018, 9.43, 23.53], [4.211, 6.164, 21.266], [5.563, 0.589, 17.957], [7.502, 1.056, 18.47], [9.787, 0.684, 25.293], [4.49, 9.436, 23.334], [3.212, 3.685, 16.574], [0.562, 2.255, 21.077], [0.656, 4.179, 23.819], [2.096, 4.178, 25.346], [4.537, 7.684, 25.292], [8.492, 5.93, 24.919], [2.442, 5.419, 20.218], [7.346, 4.179, 25.348], [1.769, 2.429, 23.531], [6.844, 7.743, 19.078], [4.837, 9.431, 21.249], [7.967, 5.138, 21.0], [9.539, 4.537, 17.514], [5.644, 0.674, 21.752], [2.096, 0.678, 25.345], [3.249, 10.487, 20.78], [3.081, 6.219, 16.523], [0.748, 0.398, 21.596], [7.019, 2.431, 23.532], [3.241, 5.929, 24.92], [3.242, 9.428, 24.919], [5.906, 4.181, 23.82], [0.509, 7.711, 21.664], [9.34, 6.541, 21.237], [1.752, 9.116, 20.797], [1.768, 9.43, 23.531], [5.713, 7.621, 21.729], [7.614, 5.944, 18.329], [5.453, 4.33, 17.798], [0.518, 4.409, 21.57], [3.746, 10.193, 17.259], [5.103, 4.183, 21.289], [9.834, 2.662, 16.87], [5.304, 4.442, 15.354], [4.379, 2.173, 21.065], [0.655, 0.68, 23.82], [8.492, 2.43, 24.921], [9.787, 4.185, 25.29], [9.741, 2.437, 23.335], [2.227, 8.429, 18.945], [7.347, 7.679, 25.345], [0.656, 7.68, 23.817], [8.492, 9.429, 24.92], [2.096, 7.678, 25.343], [9.74, 9.439, 23.334], [9.74, 5.938, 23.334], [-0.335, 1.065, 15.942], [8.161, 3.466, 18.649], [8.278, 7.91, 20.428], [3.456, 7.99, 17.475], [1.769, 5.928, 23.531], [6.629, 4.564, 19.739], [5.906, 7.68, 23.819], [5.617, 9.452, 19.312], [5.905, 0.679, 23.819], [2.478, 2.538, 20.95], [7.019, 5.929, 23.533], [9.787, 7.685, 25.29], [4.775, 1.874, 19.17], [3.241, 2.429, 24.921], [4.491, 2.435, 23.337], [4.536, 4.184, 25.292], [4.537, 0.681, 25.291], [4.49, 5.938, 23.336], [5.163, 2.152, 16.493], [5.404, 6.264, 19.699], [3.236, 7.932, 21.395], [8.847, 10.063, 15.719], [0.518, 1.752, 14.359], [1.403, 0.389, 16.687], [-0.03, 5.844, 19.587], [0.777, 3.577, 19.305], [6.425, 10.16, 16.264], [7.017, 2.553, 20.474], [2.388, 2.564, 14.312], [4.894, 3.635, 16.577], [8.039, 2.105, 19.438], [2.07, 4.708, 14.69], [2.705, 10.294, 16.099], [7.943, 8.676, 17.612], [6.721, 6.076, 16.254], [1.048, 4.845, 20.123], [2.529, 8.807, 15.774], [2.283, 4.991, 16.17], [3.179, 0.645, 14.94], [5.36, 7.543, 17.399], [8.615, 5.092, 15.995], [7.378, 8.014, 15.276], [1.007, 4.965, 16.958], [7.618, 9.206, 16.191]]}, "notes_on_the_results": {"known_limit": "Where our DFT code holds a lanthanide's 4f shell in the core, it uses pslibrary's PAW files with an added f projector. That projector was set by agreement with VASP, so a repeat in VASP isn't wholly independent. "}, "run_times": ["melt and quench of 2 cells with the learned potential PET-MAD, 64 runs (170 atoms): 3,767 to 6,128 s each on 4 vCPUs (AMD EPYC).", "r²SCAN relaxation in our DFT code, 128 runs (170 atoms): 126 to 942 s each on 16 vCPUs (AMD EPYC, Intel Xeon).", "HSE06 single point in our DFT code, 4 runs (170 atoms): 458 to 932 s each on 16 vCPUs (AMD EPYC, Intel Xeon)."]}